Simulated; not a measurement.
{"pair": "Br–I", "atomic_numbers": [35, 53], "series": ["Short-range repulsion between Br and another atom", "Short-range repulsion between I and another atom"], "about": "The energy of two neutral atoms as they're pushed together, over that of the separate atoms in the same method. It sets how an ion scatters and slows in plasma etching, sputtering and implantation. Each value is that of the lowest electronic state found with the nuclei at rest. A real collision can be too fast to stay in that state, and can eject electrons, and in a solid the neighbours change the last few eV.", "method": "All-electron calculations in PySCF, spin-unrestricted, with scalar relativity (spin-free X2C), Gaussian nuclei, density fitting and no spin–orbit coupling. The basis is Dyall's uncontracted all-electron triple-zeta one, to which we added even-tempered diffuse functions, and d and f functions in its gaps. It has no counterpoise correction. Of the functionals, r²SCAN is the main one, and only ωB97M-V has a term for dispersion.", "search": "At each distance r²SCAN searched the spins and the numbers of filled σ, π, δ and φ orbitals, in the like double-zeta basis, with real orbitals and the symmetry C2v. It moved one electron at a time, tried the neighbouring distances' configurations and orbitals, and tried opposite spins on the two atoms. The other methods ranked up to twelve of its configurations within 2 eV of its lowest, in that basis. Its own lowest few and each of theirs were then run in the triple-zeta basis, where each method gives its lowest. They all start from r²SCAN's orbitals, so they can miss a state that it puts higher or lacks, as where Hartree–Fock would part the two spins further, or slide into another of the same symmetry. No solution's stability was tested, so one may be a saddle point, and too high. For each free atom, up to eight within 2 eV were run in every method. A d-block atom was also run from every high-spin filling of its s and d orbitals, and of their hybrids. Under about 100 eV, Hartree–Fock then made a like search of its own for the pair, and gives the lower of its two results. MP2 and CCSD(T) weren't run on that search's states.", "correlated_methods": "CCSD(T) is unrestricted MP2 in the triple-zeta basis, plus the difference between CCSD(T) and MP2 in the double-zeta one, without its highest empty orbitals. For the pair it's the lowest over the configurations that are lowest in r²SCAN, ωB97M-V or MP2. A run with an amplitude over 0.6 has broken down, and isn't counted, for the pair or for an atom. CCSD(T) also needs the same Hartree–Fock determinant in both bases. So under 100 eV it isn't given where a jump in the difference between their MP2 correlation energies suggests otherwise, as at about 0.2% of points. MP2 and CCSD(T) correlate the outer 34 of the 88 electrons, and are given only at distances where a gap still lies between those and the rest. In MP2 tests of four heavy pairs that freeze shallow shells, that raised the repulsion by up to 4% at 20 to 110 eV, and by up to 16% at a few eV.", "formulas": "ZBL, Kr–C and Molière aren't calculations of this pair. They're the general screened Coulomb formulas that simulators of sputtering and implantation use, with the last two on Firsov's screening length, as in SDTrimSP's manual (Mutzke et al., report IPP 2019-02).", "numerical_checks": "A sample of 89 pairs was searched again, about twice as widely. Atoms with open d shells are the hardest to search, and there is one such atom in 39 of those pairs, and two in 14. Of the sample's 1845 distances, the second search was over 0.05 eV lower at 5 (at worst by 0.08 eV, for Mg–La at 2.2 Å, or 4% of its energy of 2.11 eV), and the first at 4 (at worst by 0.12 eV, for Br–Zr at 2 Å, or 7.1% of its energy of -1.67 eV). At 24 test geometries of 12 pairs, a much finer grid, exact integrals on the same density, and dropping fewer nearly dependent functions each moved r²SCAN's repulsion by at most 0.004 eV, and at most 0.7%.", "lab_check": "This sort of pair hasn't been checked against measurements, which we have only for pairs of noble gases. Pairs of noble gases missed our check against 26 curves of 14 pairs, which were fitted to the scattering of fast beams between 1954 and 1974, and mostly come from one review (Leonas, Sov. Phys. Usp. 15, 266 (1973)). At the middles of those curves, from 0.4 to 78 eV, r²SCAN's closest approach is off by a mean 5.4% (the mark was 5%, the signed mean is +3.7% and the worst 13%), CCSD(T)'s by 5.4% and the ZBL formula's by 9.7%. In its changes between pairs, of a mean 0.61 Å, r²SCAN is off by 21% (the mark was a third), with the right sign in 219 of the 222 over 0.1 Å.", "free_atoms_in_r²SCAN": {"Br": {"spin": 1, "highest_filled_level_eV": -7.75}, "I": {"spin": 1, "highest_filled_level_eV": -7.0}}, "energies_eV": [{"distance_Å": 0.3, "r²SCAN": 10862.9, "LDA": 10835.7, "PBE0": 10856.3, "ωB97M-V": 10863.0, "Hartree–Fock": 10875.8, "ZBL": 11242.0, "Kr–C": 10651.0, "Molière": 11330.4}, {"distance_Å": 0.35, "r²SCAN": 7414.1, "LDA": 7390.6, "PBE0": 7409.6, "ωB97M-V": 7415.1, "Hartree–Fock": 7430.8, "MP2": 7427.5, "CCSD(T)": 7428.8, "ZBL": 7524.3, "Kr–C": 7116.1, "Molière": 7922.3}, {"distance_Å": 0.4, "r²SCAN": 5160.7, "LDA": 5142.1, "PBE0": 5157.1, "ωB97M-V": 5161.6, "Hartree–Fock": 5174.4, "ZBL": 5212.8, "Kr–C": 4909.7, "Molière": 5711.7}, {"distance_Å": 0.45, "r²SCAN": 3647.2, "LDA": 3631.9, "PBE0": 3644.9, "ωB97M-V": 3648.4, "Hartree–Fock": 3660.3, "ZBL": 3712.4, "Kr–C": 3476.4, "Molière": 4208.7}, {"distance_Å": 0.5, "r²SCAN": 2666.5, "LDA": 2653.6, "PBE0": 2664.8, "ωB97M-V": 2668.1, "Hartree–Fock": 2678.3, "ZBL": 2703.9, "Kr–C": 2515.1, "Molière": 3151.4}, {"distance_Å": 0.6, "r²SCAN": 1534.8, "LDA": 1525.1, "PBE0": 1533.4, "ωB97M-V": 1536.5, "Hartree–Fock": 1544.3, "ZBL": 1511.3, "Kr–C": 1386.2, "Molière": 1827.8}, {"distance_Å": 0.7, "r²SCAN": 927.7, "LDA": 919.6, "PBE0": 926.7, "ωB97M-V": 928.9, "Hartree–Fock": 936.8, "ZBL": 890.4, "Kr–C": 805.6, "Molière": 1093.9}, {"distance_Å": 0.8, "r²SCAN": 564.4, "LDA": 558.0, "PBE0": 563.6, "ωB97M-V": 565.4, "Hartree–Fock": 571.5, "MP2": 565.0, "CCSD(T)": 566.4, "ZBL": 545.4, "Kr–C": 486.6, "Molière": 669.0}, {"distance_Å": 0.9, "r²SCAN": 352.1, "LDA": 347.1, "PBE0": 351.6, "ωB97M-V": 352.9, "Hartree–Fock": 357.4, "MP2": 351.7, "CCSD(T)": 352.9, "ZBL": 344.5, "Kr–C": 302.4, "Molière": 415.8}, {"distance_Å": 1.0, "r²SCAN": 228.2, "LDA": 224.2, "PBE0": 227.9, "ωB97M-V": 228.9, "Hartree–Fock": 232.7, "MP2": 227.5, "CCSD(T)": 228.7, "ZBL": 223.2, "Kr–C": 192.0, "Molière": 261.7}, {"distance_Å": 1.1, "r²SCAN": 152.5, "LDA": 149.1, "PBE0": 152.2, "ωB97M-V": 153.0, "Hartree–Fock": 156.4, "MP2": 151.7, "CCSD(T)": 152.7, "ZBL": 147.8, "Kr–C": 123.9, "Molière": 166.4}, {"distance_Å": 1.2, "r²SCAN": 103.3, "LDA": 100.4, "PBE0": 103.1, "ωB97M-V": 103.8, "Hartree–Fock": 106.9, "MP2": 102.5, "CCSD(T)": 103.6, "ZBL": 99.86, "Kr–C": 80.9, "Molière": 106.7}, {"distance_Å": 1.3, "r²SCAN": 70.01, "LDA": 67.44, "PBE0": 69.78, "ωB97M-V": 70.38, "Hartree–Fock": 73.23, "MP2": 69.27, "CCSD(T)": 70.24, "ZBL": 68.67, "Kr–C": 53.35, "Molière": 68.86}, {"distance_Å": 1.4, "r²SCAN": 46.88, "LDA": 44.64, "PBE0": 46.67, "ωB97M-V": 47.18, "Hartree–Fock": 49.74, "MP2": 46.2, "CCSD(T)": 47.08, "ZBL": 48.0, "Kr–C": 35.45, "Molière": 44.72}, {"distance_Å": 1.5, "r²SCAN": 30.76, "LDA": 28.82, "PBE0": 30.58, "ωB97M-V": 31.01, "Hartree–Fock": 33.29, "MP2": 30.17, "CCSD(T)": 30.95, "ZBL": 34.05, "Kr–C": 23.7, "Molière": 29.19}, {"distance_Å": 1.6, "r²SCAN": 19.59, "LDA": 17.92, "PBE0": 19.44, "ωB97M-V": 19.8, "Hartree–Fock": 21.84, "MP2": 19.09, "CCSD(T)": 19.77, "ZBL": 24.49, "Kr–C": 15.93, "Molière": 19.14}, {"distance_Å": 1.8, "r²SCAN": 6.702, "LDA": 5.414, "PBE0": 6.599, "ωB97M-V": 6.861, "Hartree–Fock": 8.543, "MP2": 6.356, "CCSD(T)": 6.882, "ZBL": 13.12, "Kr–C": 7.288, "Molière": 8.321}, {"distance_Å": 2.0, "r²SCAN": 0.908, "LDA": -0.152, "PBE0": 0.839, "ωB97M-V": 1.038, "Hartree–Fock": 2.518, "MP2": 0.684, "CCSD(T)": 1.087, "ZBL": 7.313, "Kr–C": 3.379, "Molière": 3.663}, {"distance_Å": 2.2, "r²SCAN": -1.453, "LDA": -2.377, "PBE0": -1.487, "ωB97M-V": -1.32, "Hartree–Fock": 0.059, "MP2": -1.574, "CCSD(T)": -1.268, "ZBL": 4.203, "Kr–C": 1.583, "Molière": 1.629}, {"distance_Å": 2.4, "r²SCAN": -2.172, "LDA": -3.013, "PBE0": -2.168, "ωB97M-V": -2.009, "Hartree–Fock": -0.669, "MP2": -2.201, "CCSD(T)": -1.985, "ZBL": 2.472, "Kr–C": 0.748, "Molière": 0.73}], "closest_approach": {"about": "The turning point of a head-on collision with that energy in the centre-of-mass frame, by interpolating each method's energies.", "values": [{"energy_eV": 1, "distance_Å": {"r²SCAN": 1.995, "LDA": 1.941, "PBE0": 1.991, "ωB97M-V": 2.002, "Hartree–Fock": 2.096, "MP2": 1.982, "CCSD(T)": 2.005, "ZBL": 2.757, "Kr–C": 2.322, "Molière": 2.321}, "formulas'_errors_in_%_of_r²SCAN's_distance": {"ZBL": 38.2, "Kr–C": 16.4, "Molière": 16.4}, "of_the_methods_but_Hartree–Fock": {"spread_in_%_of_r²SCAN's_distance": 3.2, "against_ZBL": "all stop the atoms closer together"}}, {"energy_eV": 3, "distance_Å": {"r²SCAN": 1.906, "LDA": 1.867, "PBE0": 1.903, "ωB97M-V": 1.911, "Hartree–Fock": 1.976, "MP2": 1.896, "CCSD(T)": 1.913, "ZBL": 2.326, "Kr–C": 2.031, "Molière": 2.049}, "formulas'_errors_in_%_of_r²SCAN's_distance": {"ZBL": 22.0, "Kr–C": 6.5, "Molière": 7.5}, "of_the_methods_but_Hartree–Fock": {"spread_in_%_of_r²SCAN's_distance": 2.4, "against_ZBL": "all stop the atoms closer together"}}, {"energy_eV": 10, "distance_Å": {"r²SCAN": 1.732, "LDA": 1.707, "PBE0": 1.73, "ωB97M-V": 1.735, "Hartree–Fock": 1.769, "MP2": 1.725, "CCSD(T)": 1.735, "ZBL": 1.891, "Kr–C": 1.719, "Molière": 1.756}, "formulas'_errors_in_%_of_r²SCAN's_distance": {"ZBL": 9.2, "Kr–C": -0.8, "Molière": 1.4}, "of_the_methods_but_Hartree–Fock": {"spread_in_%_of_r²SCAN's_distance": 1.6, "against_ZBL": "all stop the atoms closer together"}}, {"energy_eV": 30, "distance_Å": {"r²SCAN": 1.506, "LDA": 1.491, "PBE0": 1.504, "ωB97M-V": 1.508, "Hartree–Fock": 1.525, "MP2": 1.501, "CCSD(T)": 1.507, "ZBL": 1.538, "Kr–C": 1.441, "Molière": 1.494}, "formulas'_errors_in_%_of_r²SCAN's_distance": {"ZBL": 2.1, "Kr–C": -4.3, "Molière": -0.8}, "of_the_methods_but_Hartree–Fock": {"spread_in_%_of_r²SCAN's_distance": 1.1, "against_ZBL": "all stop the atoms closer together"}}, {"energy_eV": 100, "distance_Å": {"r²SCAN": 1.208, "LDA": 1.201, "PBE0": 1.208, "ωB97M-V": 1.21, "Hartree–Fock": 1.218, "MP2": 1.206, "CCSD(T)": 1.209, "ZBL": 1.2, "Kr–C": 1.15, "Molière": 1.215}, "formulas'_errors_in_%_of_r²SCAN's_distance": {"ZBL": -0.7, "Kr–C": -4.8, "Molière": 0.5}, "of_the_methods_but_Hartree–Fock": {"spread_in_%_of_r²SCAN's_distance": 0.7, "against_ZBL": "all stop the atoms farther apart"}}, {"energy_eV": 300, "distance_Å": {"r²SCAN": 0.936, "LDA": 0.933, "PBE0": 0.936, "ωB97M-V": 0.937, "Hartree–Fock": 0.94, "MP2": 0.936, "CCSD(T)": 0.937, "ZBL": 0.931, "Kr–C": 0.902, "Molière": 0.97}, "formulas'_errors_in_%_of_r²SCAN's_distance": {"ZBL": -0.5, "Kr–C": -3.7, "Molière": 3.7}, "of_the_methods_but_Hartree–Fock": {"spread_in_%_of_r²SCAN's_distance": 0.4, "against_ZBL": "all stop the atoms farther apart"}}, {"energy_eV": 1000, "distance_Å": {"r²SCAN": 0.685, "LDA": 0.683, "PBE0": 0.685, "ωB97M-V": 0.685, "Hartree–Fock": 0.687, "ZBL": 0.677, "Kr–C": 0.659, "Molière": 0.718}, "formulas'_errors_in_%_of_r²SCAN's_distance": {"ZBL": -1.1, "Kr–C": -3.8, "Molière": 4.8}, "of_the_methods_but_Hartree–Fock": {"spread_in_%_of_r²SCAN's_distance": 0.3, "against_ZBL": "all stop the atoms farther apart"}}, {"energy_eV": 3000, "distance_Å": {"r²SCAN": 0.4806, "LDA": 0.4799, "PBE0": 0.4805, "ωB97M-V": 0.4807, "Hartree–Fock": 0.4813, "ZBL": 0.4833, "Kr–C": 0.4724, "Molière": 0.509}, "formulas'_errors_in_%_of_r²SCAN's_distance": {"ZBL": 0.5, "Kr–C": -1.7, "Molière": 5.8}, "of_the_methods_but_Hartree–Fock": {"spread_in_%_of_r²SCAN's_distance": 0.2, "against_ZBL": "all stop the atoms closer together"}}]}, "momentum_transfer_cross_section": {"about": "The classical scattering integral of 1 − cos θ over the impact area, at that energy in the centre-of-mass frame, by our own quadrature. A calculated curve counts only where it's positive, so the pair's attraction is left out. The nuclear stopping is the energy that the moving atom loses to one at rest, integrated over the impact area, and so is that area times half its loss in a head-on collision. It's for the elements' mean masses, and leaves out electronic stopping.", "values": [{"energy_eV": 100, "area_Å²": {"r²SCAN": 5.35, "LDA": 5.28, "PBE0": 5.34, "ωB97M-V": 5.36, "Hartree–Fock": 5.44, "MP2": 5.33, "CCSD(T)": 5.35, "ZBL": 5.24, "Kr–C": 4.77, "Molière": 5.25}, "formulas'_errors_in_%_of_r²SCAN's_area": {"ZBL": -2.0, "Kr–C": -10.9, "Molière": -1.9}, "nuclear_stopping": {"Br on I": {"energy_in_the_laboratory_eV": 163, "eV_Å²": {"r²SCAN": 413.0, "ZBL": 405.0}}, "I on Br": {"energy_in_the_laboratory_eV": 259, "eV_Å²": {"r²SCAN": 656.0, "ZBL": 643.0}}}}, {"energy_eV": 300, "area_Å²": {"r²SCAN": 3.31, "LDA": 3.28, "PBE0": 3.31, "ωB97M-V": 3.31, "Hartree–Fock": 3.34, "MP2": 3.3, "CCSD(T)": 3.31, "ZBL": 3.23, "Kr–C": 3.02, "Molière": 3.45}, "formulas'_errors_in_%_of_r²SCAN's_area": {"ZBL": -2.4, "Kr–C": -8.7, "Molière": 4.2}, "nuclear_stopping": {"Br on I": {"energy_in_the_laboratory_eV": 489, "eV_Å²": {"r²SCAN": 767.0, "ZBL": 749.0}}, "I on Br": {"energy_in_the_laboratory_eV": 776, "eV_Å²": {"r²SCAN": 1220.0, "ZBL": 1190.0}}}}, {"energy_eV": 1000, "area_Å²": {"r²SCAN": 1.81, "LDA": 1.8, "PBE0": 1.81, "ωB97M-V": 1.81, "Hartree–Fock": 1.82, "ZBL": 1.77, "Kr–C": 1.67, "Molière": 1.98}, "formulas'_errors_in_%_of_r²SCAN's_area": {"ZBL": -2.2, "Kr–C": -7.5, "Molière": 9.2}, "nuclear_stopping": {"Br on I": {"energy_in_the_laboratory_eV": 1630, "eV_Å²": {"r²SCAN": 1400.0, "ZBL": 1370.0}}, "I on Br": {"energy_in_the_laboratory_eV": 2588, "eV_Å²": {"r²SCAN": 2220.0, "ZBL": 2170.0}}}}, {"energy_eV": 3000, "area_Å²": {"r²SCAN": 0.944, "LDA": 0.94, "PBE0": 0.943, "ωB97M-V": 0.944, "Hartree–Fock": 0.947, "ZBL": 0.939, "Kr–C": 0.894, "Molière": 1.06}, "formulas'_errors_in_%_of_r²SCAN's_area": {"ZBL": -0.5, "Kr–C": -5.2, "Molière": 11.8}, "nuclear_stopping": {"Br on I": {"energy_in_the_laboratory_eV": 4889, "eV_Å²": {"r²SCAN": 2190.0, "ZBL": 2180.0}}, "I on Br": {"energy_in_the_laboratory_eV": 7765, "eV_Å²": {"r²SCAN": 3470.0, "ZBL": 3460.0}}}}]}, "electronic_states": {"about": "In r²SCAN. The screening is the energy as a share of the bare nuclei's repulsion. The spin is the excess of electrons with one spin over those with the other, or 2S. Where S² is well over S(S + 1), the determinant mixes several spin states, and its spin needn't be the true ground state's. Other methods' spins are given where their lowest configuration's differs. A dipole is positive if the second atom's end is. The next configuration's energy is over the lowest's, and is given only where one that was run lies within 1 eV. It has to differ in its numbers of σ, π, δ or φ electrons, or of doubly filled orbitals.", "values": [{"distance_Å": 0.3, "screening": 0.122, "electrons": "32 σ, 38 π, 14 δ, 4 φ", "spin": 4, "S²": 6.02, "highest_filled_level_eV": -4.14, "dipole_D": -3.08, "starts_tried": 18}, {"distance_Å": 0.35, "screening": 0.0971, "electrons": "32 σ, 37 π, 15 δ, 4 φ", "spin": 2, "S²": 2.01, "highest_filled_level_eV": -2.63, "dipole_D": -1.84, "spin_in_other_methods": {"LDA": 0, "ωB97M-V": 0, "MP2": 0}, "next_configuration_eV": 0.41, "starts_tried": 23}, {"distance_Å": 0.4, "screening": 0.0773, "electrons": "34 σ, 36 π, 14 δ, 4 φ", "spin": 2, "S²": 2.01, "highest_filled_level_eV": -2.98, "dipole_D": -2.28, "next_configuration_eV": 0.64, "starts_tried": 27}, {"distance_Å": 0.45, "screening": 0.0614, "electrons": "34 σ, 36 π, 15 δ, 3 φ", "spin": 2, "S²": 2.0, "highest_filled_level_eV": -2.72, "dipole_D": -2.53, "next_configuration_eV": 0.78, "starts_tried": 36}, {"distance_Å": 0.5, "screening": 0.0499, "electrons": "35 σ, 37 π, 14 δ, 2 φ", "spin": 6, "S²": 12.01, "highest_filled_level_eV": -3.25, "dipole_D": -1.37, "spin_in_other_methods": {"LDA": 4, "ωB97M-V": 4}, "next_configuration_eV": 0.23, "starts_tried": 37}, {"distance_Å": 0.6, "screening": 0.0345, "electrons": "36 σ, 38 π, 14 δ", "spin": 4, "S²": 6.01, "highest_filled_level_eV": -4.27, "dipole_D": -1.03, "starts_tried": 21}, {"distance_Å": 0.7, "screening": 0.0243, "electrons": "36 σ, 40 π, 12 δ", "spin": 0, "S²": 0.0, "highest_filled_level_eV": -3.77, "dipole_D": -2.07, "spin_in_other_methods": {"Hartree–Fock": 4}, "next_configuration_eV": 0.36, "starts_tried": 21}, {"distance_Å": 0.8, "screening": 0.0169, "electrons": "36 σ, 40 π, 12 δ", "spin": 0, "S²": 0.0, "highest_filled_level_eV": -3.77, "dipole_D": -1.68, "starts_tried": 12}, {"distance_Å": 0.9, "screening": 0.0119, "electrons": "36 σ, 40 π, 12 δ", "spin": 0, "S²": 0.0, "highest_filled_level_eV": -3.92, "dipole_D": -1.4, "starts_tried": 11}, {"distance_Å": 1.0, "screening": 0.00854, "electrons": "36 σ, 40 π, 12 δ", "spin": 0, "S²": 0.0, "highest_filled_level_eV": -4.11, "dipole_D": -1.39, "starts_tried": 11}, {"distance_Å": 1.1, "screening": 0.00628, "electrons": "36 σ, 40 π, 12 δ", "spin": 0, "S²": 0.0, "highest_filled_level_eV": -4.28, "dipole_D": -1.51, "starts_tried": 7}, {"distance_Å": 1.2, "screening": 0.00464, "electrons": "36 σ, 40 π, 12 δ", "spin": 0, "S²": 0.0, "highest_filled_level_eV": -4.41, "dipole_D": -1.59, "starts_tried": 5}, {"distance_Å": 1.3, "screening": 0.00341, "electrons": "36 σ, 40 π, 12 δ", "spin": 0, "S²": 0.0, "highest_filled_level_eV": -4.54, "dipole_D": -1.57, "starts_tried": 5}, {"distance_Å": 1.4, "screening": 0.00246, "electrons": "36 σ, 40 π, 12 δ", "spin": 0, "S²": 0.0, "highest_filled_level_eV": -4.69, "dipole_D": -1.44, "starts_tried": 5}, {"distance_Å": 1.5, "screening": 0.00173, "electrons": "36 σ, 40 π, 12 δ", "spin": 0, "S²": 0.0, "highest_filled_level_eV": -4.87, "dipole_D": -1.26, "starts_tried": 5}, {"distance_Å": 1.6, "screening": 0.00117, "electrons": "36 σ, 40 π, 12 δ", "spin": 0, "S²": 0.0, "highest_filled_level_eV": -5.07, "dipole_D": -1.05, "starts_tried": 5}, {"distance_Å": 1.8, "screening": 0.000452, "electrons": "36 σ, 40 π, 12 δ", "spin": 0, "S²": 0.0, "highest_filled_level_eV": -5.51, "dipole_D": -0.6, "starts_tried": 5}, {"distance_Å": 2.0, "screening": 6.8e-05, "electrons": "36 σ, 40 π, 12 δ", "spin": 0, "S²": 0.0, "highest_filled_level_eV": -5.95, "dipole_D": -0.18, "starts_tried": 5}, {"distance_Å": 2.2, "screening": -0.00012, "electrons": "36 σ, 40 π, 12 δ", "spin": 0, "S²": 0.0, "highest_filled_level_eV": -6.34, "dipole_D": 0.19, "starts_tried": 7}, {"distance_Å": 2.4, "screening": -0.000195, "electrons": "36 σ, 40 π, 12 δ", "spin": 0, "S²": 0.0, "highest_filled_level_eV": -6.67, "dipole_D": 0.5, "starts_tried": 7}]}, "convergence_with_the_basis": [{"distance_Å": 0.5, "r²SCAN_eV": {"double_zeta": 2696.0, "triple_zeta": 2666.5, "quadruple_zeta": 2659.8}, "triple_over_quadruple_in_%": 0.3}, {"distance_Å": 0.9, "r²SCAN_eV": {"double_zeta": 355.2, "triple_zeta": 352.1, "quadruple_zeta": 351.2}, "triple_over_quadruple_in_%": 0.2}, {"distance_Å": 1.5, "r²SCAN_eV": {"double_zeta": 30.99, "triple_zeta": 30.76, "quadruple_zeta": 30.65}, "triple_over_quadruple_in_%": 0.3}, {"distance_Å": 1.8, "r²SCAN_eV": {"double_zeta": 6.78, "triple_zeta": 6.702, "quadruple_zeta": 6.65}, "triple_over_quadruple_in_%": 0.8}], "against_VASP": {"about": "How close VASP's PAW files can come. These are other runs than those above: r²SCAN without spin and with Fermi smearing of 0.3 eV, for the pair and its atoms, so that both codes treat spin and occupations alike. The values are free energies. VASP had its PBE-made files, a cubic box of 11 Å and the stated cutoff. Its error is against PySCF with all electrons, and includes those of its frozen cores, its overlapping spheres, its cutoff and its box, and that of PySCF's basis. The box's reached 3.5% in tests with Cs, at 3 eV. VASP's error is given as a percentage only where the all-electron repulsion is over 3 eV. A null is a run that didn't converge or finish, as VASP's may not where its spheres overlap far.", "values": [{"distance_Å": 1.0, "all_electrons_eV": 228.9, "VASP_eV": {"Br and I at 400 eV": 222.5, "Br_GW and I_sv_GW at 900 eV": 198.9}, "error_in_%": {"Br and I at 400 eV": -2.8, "Br_GW and I_sv_GW at 900 eV": -13.1}}, {"distance_Å": 1.1, "all_electrons_eV": 153.1, "VASP_eV": {"Br and I at 400 eV": 164.0, "Br_GW and I_sv_GW at 900 eV": 138.8}, "error_in_%": {"Br and I at 400 eV": 7.1, "Br_GW and I_sv_GW at 900 eV": -9.3}}, {"distance_Å": 1.2, "all_electrons_eV": 104.0, "VASP_eV": {"Br and I at 400 eV": 116.5, "Br_GW and I_sv_GW at 900 eV": 98.39}, "error_in_%": {"Br and I at 400 eV": 12.0, "Br_GW and I_sv_GW at 900 eV": -5.4}}, {"distance_Å": 1.3, "all_electrons_eV": 70.68, "VASP_eV": {"Br and I at 400 eV": 79.38, "Br_GW and I_sv_GW at 900 eV": 69.28}, "error_in_%": {"Br and I at 400 eV": 12.3, "Br_GW and I_sv_GW at 900 eV": -2.0}}, {"distance_Å": 1.4, "all_electrons_eV": 47.55, "VASP_eV": {"Br and I at 400 eV": 52.29, "Br_GW and I_sv_GW at 900 eV": 47.64}, "error_in_%": {"Br and I at 400 eV": 10.0, "Br_GW and I_sv_GW at 900 eV": 0.2}}, {"distance_Å": 1.5, "all_electrons_eV": 31.43, "VASP_eV": {"Br and I at 400 eV": 33.58, "Br_GW and I_sv_GW at 900 eV": 31.74}, "error_in_%": {"Br and I at 400 eV": 6.9, "Br_GW and I_sv_GW at 900 eV": 1.0}}, {"distance_Å": 1.6, "all_electrons_eV": 20.26, "VASP_eV": {"Br and I at 400 eV": 21.09, "Br_GW and I_sv_GW at 900 eV": 20.42}, "error_in_%": {"Br and I at 400 eV": 4.1, "Br_GW and I_sv_GW at 900 eV": 0.8}}, {"distance_Å": 1.8, "all_electrons_eV": 7.373, "VASP_eV": {"Br and I at 400 eV": 7.431, "Br_GW and I_sv_GW at 900 eV": 7.35}, "error_in_%": {"Br and I at 400 eV": 0.8, "Br_GW and I_sv_GW at 900 eV": -0.3}}, {"distance_Å": 2.0, "all_electrons_eV": 1.579, "VASP_eV": {"Br and I at 400 eV": 1.539, "Br_GW and I_sv_GW at 900 eV": 1.537}}, {"distance_Å": 2.2, "all_electrons_eV": -0.786, "VASP_eV": {"Br and I at 400 eV": -0.824, "Br_GW and I_sv_GW at 900 eV": -0.819}}]}, "run_times": ["a free atom's levels in PySCF, in r²SCAN and then Hartree–Fock, to choose its frozen core, 2 runs (1 atoms): 5 to 10 s each on 16 vCPUs (AMD EPYC).", "all-electron runs of a free atom in PySCF: a search of its configurations in r²SCAN, and then LDA, PBE0, ωB97M-V, Hartree–Fock, MP2 and CCSD(T), 2 runs (1 atoms): 13 to 57 s each on 16 vCPUs (AMD EPYC).", "all-electron runs of the pair at each distance in PySCF: a search of its configurations in r²SCAN, and then LDA, PBE0, ωB97M-V, Hartree–Fock, MP2 and CCSD(T) (2 atoms): 5,199 s on 32 vCPUs (AMD EPYC).", "a search of the pair's configurations, in all-electron Hartree–Fock in PySCF (2 atoms): 484 s on 16 vCPUs (AMD EPYC).", "all-electron r²SCAN single points without spin in PySCF, of the pair and its atoms (2 atoms): 141 s on 16 vCPUs (AMD EPYC)."]}